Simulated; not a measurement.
{"formula": "CuZn", "space_group": "Pm-3m", "property": "relaxed structure and ground state", "method": {"name": "SCAN", "program": "VASP 6.6.1", "in_general": "The crystal is relaxed with density functional theory in VASP, a plane-wave PAW code, using SCAN, a meta-GGA functional, with spin. DFT starts from a learned potential's guess (PET-MAD or PET-OMat) where that lies near the starting structure, and from the starting structure too where the guess goes far. A few collinear magnetic orders are tried wherever a moment survives, and the relaxation keeps the starting symmetry unless such an order lowers it. All this is at 0 K, for perfectly ordered crystals, without zero-point energy, spin–orbit coupling, a Hubbard U or long-range dispersion forces. VASP gives the energies, forces and stresses, and our own optimiser moves the atoms and the cell, with the stress corrected for the finite cutoff."}, "values": {"volume_Å3_per_atom": 12.22, "density_g_per_cm3": 8.76, "formation_energy_eV_per_atom": -0.103, "band_gap_eV": 0.0, "magnetic_order": "none"}, "structure": {"cell": {"a": 2.902}, "sites": [["Cu", "1a", 0, 0, 0], ["Zn", "1b", 0.5, 0.5, 0.5]], "relaxed_in": "SCAN", "starting_structure": "a measured one from the Crystallography Open Database", "before_relaxation": {"space_group": "Pm-3m", "cell": {"a": 2.945}, "sites": [["Cu", "1a", 0, 0, 0], ["Zn", "1b", 0.5, 0.5, 0.5]]}}, "measured": ["Measured at an unlisted temperature: a = 2.945 Å (Wyckoff, Crystal Structures, volume 1, 1963; COD 9008814). The relaxed volume is 4.3% smaller."], "notes_on_the_results": {"notes": ["Relaxed CuZn: space group Pm-3m, 2 atoms in the primitive cell, 12.22 Å³ per atom, 8.76 g/cm³", "Neighbours: Cu has 8 Zn at 2.51 Å and 6 Cu at 2.90 Å. Zn has 8 Cu at 2.51 Å and 6 Zn at 2.90 Å.", "Formation energy: −0.103 eV per atom, from fcc Cu (space group Fm-3m) and hcp Zn (space group P6_3/mmc).", "Magnetism: no moments. No lower state came from starting with parallel spins.", "Band gap (SCAN): none, so it is a metal. The density of states at the Fermi level, averaged over about 0.1 eV, is 0.23 per eV per atom."]}, "run_times": {"this_calculation": ["VASP, SCAN single point, 3 runs (2 atoms, light settings): from 26 s (1,458 k-points) to 43 s (1,458 k-points, spin-polarised) on 4 vCPUs (AMD EPYC), summing to 1.7 min.", "The learned potential PET-OMat, finite-difference Hessian to precondition DFT's relaxation, 2 runs (2 atoms): 7 to 8 s each on 4 vCPUs (Intel Xeon).", "VASP, SCAN relaxation, 2 runs (2 atoms, 3 steps): 80 s (2,048 k-points) and 2.3 min (4,394 k-points) on 4 vCPUs (AMD EPYC).", "VASP, SCAN single point with band energies (2 atoms, 2,048 k-points, bands at 176 k-points): 69 s on 4 vCPUs (AMD EPYC).", "Together these used 27 vCPU-minutes."]}}